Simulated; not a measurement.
{"formula": "Ag2SnTeS2", "space_group": "Cmc2_1", "property": "surface energy and band edges", "of": {"face": "(1 1 0)", "termination": "half a plane of S, with Ag at 0.22 Å beneath it as cut"}, "method": {"name": "r²SCAN+rVV10 on a slab", "program": "dft"}, "notes": ["The cut leaves half of one plane on each side, and a face that ends in a whole plane can have very different values.", "The cut breaks 7.9 Ag–S (2.51 to 2.54 Å) and 3.9 Ag–Te (2.84 Å) bonds per nm², for the two new faces together.", "The slab is bare and stoichiometric. A learned potential (PET-OMat) chose its cut and starting positions, from which r²SCAN+rVV10 relaxed it.", "The values leave out spin–orbit coupling.", "The remaining notes are on the crystal's structure and ground state.", "r²SCAN+rVV10 puts Cu's and Ag's filled d levels too high, so such a compound's gap is typically 0.6 to 1.1 eV too narrow, and can close."], "caution": "Some of these results are doubtful; see the notes after them.", "structure": {"cell": {"a": 12.358, "b": 7.323, "c": 7.091}, "sites": [["Ag", "8b", 0.1831, 0.1474, 0], ["Sn", "4a", 0, 0.3117, 0.4404], ["Te", "4a", 0, 0.3203, 0.8373], ["S", "8b", 0.1658, 0.1672, 0.3528]], "relaxed_in": "r²SCAN+rVV10", "starting_structure": "a calculated one from the Alexandria database", "slab": {"atoms": 24, "thickness_A": 12.6, "surface_cell": {"a": 7.09, "b": 7.18, "gamma": 90.0}}}, "values": {"surface_energy_J_per_m2": null, "ionisation_energy_eV": null, "electron_affinity_eV": null}, "ground_state": {"method": "r²SCAN+rVV10", "program": "dft", "energy_above_hull_meV_per_atom": 79, "magnetic_order": "none"}, "notes_on_the_results": {"notes": ["More than 3.5 Å below the face, neighbouring atoms move 0.8 Å against each other as the slab relaxes, so it may no longer be a piece of this crystal. So its figures are unreliable, and none is given as a value."], "on_the_method": {"known_error": "None applies, since it gives no value."}}, "run_times": {"this_property": ["The learned potential PET-OMat, first guess at the structure, which DFT may not use (12 atoms): 10 s on 4 vCPUs (AMD EPYC).", "The learned potential PET-OMat, screening and relaxations of candidate slabs, 3 runs (at most 128 atoms): from 52 s (1 face) to 3.9 min (12 faces) on 16 vCPUs, summing to 5.8 min.", "r²SCAN+rVV10 relaxation in a fixed cell, 7 runs (cell with vacuum): from 20 s (24 atoms, 16 k-points, 6 steps) to 1.8 min (36 atoms, 16 k-points, 4 steps) on 16 vCPUs, summing to 6.2 min.", "r²SCAN+rVV10 single point, 8 runs (cell with vacuum): from 23 s (36 atoms, 16 k-points) to 98 s (60 atoms, 12 k-points) on 16 vCPUs (Intel Xeon), summing to 5.0 min.", "r²SCAN+rVV10 single point, 5 runs: from 35 s (24 atoms, 9 k-points, cell with vacuum) to 62 s (12 atoms, 120 k-points) on 4 vCPUs (Intel Xeon), summing to 3.9 min.", "r²SCAN+rVV10 single point with band energies, 3 runs (cell with vacuum): from 28 s (36 atoms, 16 k-points, bands at 16 k-points) to 3.6 min (60 atoms, 12 k-points, bands at 14 k-points) on 16 vCPUs, summing to 5.2 min.", "r²SCAN+rVV10 single point with band energies, 2 runs (12 atoms, bands at 1 k-point): 27 s (64 k-points) and 29 s (60 k-points) on 4 vCPUs (Intel Xeon).", "HSE06 single point with band energies (12 atoms, 60 k-points, bands at 1 k-point): 21 s on 16 vCPUs (AMD EPYC).", "HSE06 single point, 3 runs (cell with vacuum): from 78 s (36 atoms, 6 k-points) to 2.7 min (24 atoms, 9 k-points) on 16 vCPUs, summing to 5.5 min.", "Together these used 7.8 vCPU-hours.", "These runs were for 4 cuts of its faces together."]}}